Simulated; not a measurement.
{"formula": "HfCoPdZn", "space_group": "F-43m", "property": "magnetocrystalline anisotropy and orbital moments", "method": {"name": "r²SCAN with spin–orbit coupling, in the projected form, by second variation, summed by tetrahedra", "program": "dft", "known_error": "On 20 ferromagnetic metals in our tests, given their measured structures and orders, it had the measured easy direction for 16 and the anisotropy constant within a factor of two for 10, but another order can reverse its sign. r²SCAN has no unique form for spins that can tilt. On 60 random magnets with small cells, in the DFT code but with smearing, older PAW data and coarser k-meshes, the spin–orbit part in its multicollinear form, which we trust less, differed from the projected form's by a median of 21%, and had the other sign for 6. In the projected form, second variation came within 10% of self-consistent runs for 56 of the 58 of those that had both."}, "notes": ["With so heavy an element, second variation can be a third off a self-consistent result.", "The anisotropy is for 0 K, and includes the dipolar energy. We haven't tested the orbital moments against measurements.", "The remaining notes are on the crystal's structure and ground state.", "r²SCAN puts the magnetic metals Cr, Fe and Co too low in energy beside many of their compounds, so one that has been made can seem unstable, most of all where that element is among its competing phases.", "r²SCAN can give a metal moments that are too large, or that the real one lacks, and can choose the wrong order."], "caution": "The crystal's structure or ground state is in some doubt; see the notes after the results.", "values": {"anisotropy_constant_MJ_per_m3": 0.47, "anisotropy_energy_meV_per_magnetic_atom": 0.18, "easy_axis": "a", "direction_is_clear_of_the_k_point_error": true, "orbital_moments_μB": {"spins along a": {"Co": 0.068, "Pd": 0.015}, "spins along b": {"Co": 0.065, "Pd": 0.002}}}, "structure": {"cell": {"a": 6.209}, "sites": [["Hf", "4a", 0, 0, 0], ["Co", "4c", 0.25, 0.25, 0.25], ["Pd", "4d", 0.75, 0.75, 0.75], ["Zn", "4b", 0.5, 0.5, 0.5]], "relaxed_in": "r²SCAN", "starting_structure": "a calculated one from the Alexandria database"}, "ground_state": {"method": "r²SCAN", "program": "dft", "energy_above_hull_meV_per_atom": 47, "magnetic_order": "antiferromagnetic"}, "notes_on_the_results": {"notes": ["In the calculated order, spins are opposed in 2/3 of the Co–Co pairs at 4.39 Å and in none at 6.21 Å. The real crystal's pattern can be another.", "Spin–orbit coupling is added to the collinear state by second variation. In r²SCAN the spin moments within atomic spheres are Co ±1.53, Pd ±0.06 μB.", "The easy axis is a. Spins at right angles to it, along b, cost 0.175 meV per magnetic atom more, so K = 0.47 MJ/m³, to within about 0.06 from the k-points and how they are summed.", "In meV per magnetic atom, the energy along b less that along a is made of +0.176 from spin–orbit coupling in second variation with smearing, +0.005 from removing the smearing and −0.006 from the dipolar fields between the atoms (without a sample's shape). Half the change in each element's spin–orbit energy is Hf +0.325, Co −0.031, Pd −0.118, Zn −0.011. That splits what two elements cause together equally between them, and would add up to the first part if second order were exact.", "Orbital moments are means over a site's atoms, projected on orthogonalised (Löwdin) atomic orbitals, in second variation, and positive where parallel to the atom's spin.", "The dipolar part is summed over the spin density of the run without spin–orbit coupling. It leaves out each atom's field on itself, taking an atom to be all the points that lie nearest to it.", "In its projected form, r²SCAN sees the spin density only along the direction that is being tested, so a tilt of the spins away from that direction has no exchange field.", "The finest k-mesh has 11,664 points. The directions' energies are summed on it by tetrahedra, which have no smearing but converge more slowly with the k-mesh. The density, the spin and orbital moments and the elements' shares have a Gaussian smearing of 0.1 eV. The PAW data and the cutoff, of 561 eV, are the defaults of the DFT code.", "The remaining notes are on the crystal's structure and ground state.", "The crystal's relaxation moved far from the starting structure.", "The crystal's relaxation began in space group I-4m2 with 4 atoms in the primitive cell, and ended within 0.03 Å of the higher symmetry of space group F-43m."]}, "run_times": {"this_property": ["r²SCAN single point (8 atoms, 432 k-points, spin-polarised): 31 s on 4 vCPUs (Intel Xeon).", "NumPy and SciPy, dipolar sum over the spin density: 3 s on 4 vCPUs (Intel Xeon).", "r²SCAN single point with force-theorem magnetic anisotropy, continued from the converged state, 2 runs (8 atoms, 432 k-points, spin-polarised): 6.2 min (3,456-point k-mesh for the non-self-consistent bands) and 14 min (11,664-point k-mesh for the non-self-consistent bands) on 4 vCPUs (Intel Xeon).", "Together these used 82 vCPU-minutes."]}}